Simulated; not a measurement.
{"formula": "Zr3Au5", "space_group": "P4/mmm", "property": "a calculation that gave no result", "of": {"calculation": "magnetocrystalline anisotropy", "settings": {"functional": "r2SCAN", "self-consistent": false}}, "method": {"name": "magnetocrystalline anisotropy, for the crystal as relaxed in r²SCAN", "program": "dft"}, "caution": "The crystal's structure or ground state is in some doubt; see the notes after the results.", "structure": {"cell": {"a": 3.555, "c": 12.084}, "sites": [["Zr", "1a", 0, 0, 0], ["Zr", "2h", 0.5, 0.5, 0.3648], ["Au", "1b", 0, 0, 0.5], ["Au", "2g", 0, 0, 0.2446], ["Au", "2h", 0.5, 0.5, 0.1223]], "relaxed_in": "r²SCAN", "starting_structure": "a calculated one from the Alexandria database"}, "ground_state": {"method": "r²SCAN", "program": "dft", "energy_above_hull_meV_per_atom": 37, "magnetic_order": "ferrimagnetic", "kind_of_order_is_decided_in_this_method": false}, "notes_on_the_results": {"notes": ["The anisotropy is not settled, since the spins' response to spin–orbit coupling could not be solved.", "The remaining notes are on the crystal's structure and ground state.", "The magnetic order is undecided, since the lowest states are too close to rank with confidence. DFT often gives a metal weak moments that the real one lacks, so this one's may not be real."]}, "run_times": {"this_calculation": ["r²SCAN single point with force-theorem magnetic anisotropy, stopped by an error (8 atoms, 363 k-points, spin-polarised): 16 s on 16 vCPUs (AMD EPYC)."]}}